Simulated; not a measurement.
{"formula": "NaLaGa4S8", "space_group": "Fddd", "property": "point defect", "of": {"defect": "N on S's site", "site": ["S", "32h", 0.0034, 0.3438, 0.4974]}, "method": {"name": "HSE06 supercell at one k-point, with the atoms held where r²SCAN left them after a search in PBEsol, and corrected for its size", "program": "VASP 6.6.1, with our DFT code for the band gap and the permittivities, and pydefect 0.10.1 for the correction"}, "notes": ["Only the nearest neighbours are listed, so longer bonds may be left out.", "The remaining notes are on the crystal's structure and ground state.", "The gap in r²SCAN is typically 20 to 30% too narrow, by our tests."], "caution": "Some of these results are doubtful; see the notes after them.", "values": {"host_band_gap_eV": 3.22, "stable_charges": [0, -1], "transition_levels": [{"charges": "0/-1", "above_valence_band_eV": 1.04, "below_conduction_band_eV": 2.18}]}, "structure": {"origin_choice": 2, "cell": {"a": 12.205, "b": 20.365, "c": 20.518}, "sites": [["Na", "16g", 0.125, 0.125, 0.3719], ["La", "8a", 0.125, 0.125, 0.125], ["La", "8b", 0.125, 0.125, 0.625], ["Ga", "32h", 0.0855, 0.3047, 0.2501], ["Ga", "32h", 0.1244, 0.2612, 0.7522], ["S", "32h", 0.0034, 0.3438, 0.4974], ["S", "32h", 0.0022, 0.0016, 0.0838], ["S", "32h", 0.0042, 0.0019, 0.5834], ["S", "32h", 0.0149, 0.0802, 0.751]], "relaxed_in": "r²SCAN", "starting_structure": "a calculated one from the Materials Project"}, "ground_state": {"method": "r²SCAN", "program": "our DFT code", "energy_above_hull_meV_per_atom": 0, "magnetic_order": "none"}, "notes_on_the_results": {"notes": ["Charges from +1 to −1 were calculated, in a supercell of 56 atoms whose images lie 11.9 Å apart. There, at one mean-value k-point, away from Γ, VASP relaxed eleven defect structures with PBEsol, and then, with r²SCAN, the best at each charge that the defect held. A relaxation stops, often at its first step in the second functional, once it is predicted to gain under 4 meV more in the first or 8 meV in the second, and that gain is counted. One that runs out of steps may have up to 50 meV left. The size correction (after Kumagai and Oba) uses a static permittivity of 9.1 to 11.0 by axis. Of three sites it is on the one that is lowest at a charge of −1, by 0.14 and 0.40 eV in PBEsol. Its other charges were started only there, and on another site its levels may differ. Of the four sites that S has, only three were calculated.", "VASP then ran HSE06 on two of the defect's structures and on the perfect cell, with the atoms held. Those are the states that were stable in r²SCAN or might become so, and the hybrid hasn't tested any other charge. The valence-band top is the perfect cell's highest level, moved by r²SCAN's step from its k-point to the true top, and the gap of 3.2 eV is HSE06's by our DFT code.", "As the Fermi level rises through the gap, the defect's charge goes from 0 to −1. (0/−1) lies 1.04 eV above the valence-band top and 2.18 eV below the conduction-band bottom. No positive state was found to be stable in the gap.", "Counting from the valence-band top, the study from r²SCAN's energies, in the same gap, has (0/−1) at 1.03 eV.", "At a charge of −1, it has 2 Ga at 1.89 Å and 1 La at 2.35 Å, where S had 2 Ga at 2.25 to 2.30 Å, 1 La at 3.03 Å and 1 Na at 3.06 Å (of which 1 Na is now 3.31 Å away), and lies 0.6 Å off the site. At a charge of 0, with one unpaired electron and 85% of the atoms' spin on one N, it has 2 Ga at 1.92 to 1.95 Å and 1 La at 2.66 Å, where S had 2 Ga at 2.25 to 2.30 Å, 1 La at 3.03 Å and 1 Na at 3.06 Å (of which 1 Na is now 3.85 Å away), and lies 0.6 Å off the site.", "Much of the conduction-band bottom lies on La, whose 4f levels r²SCAN misplaces, so the defect's levels are less sure than usual.", "HSE06 often makes so wide a gap too narrow, by a few tenths of an eV or, in the widest, by over 2 eV, so levels may lie further from one edge or both than is given, and one just inside the true gap may be missed."], "on_the_method": {"known_error": "Only two deep acceptors' levels were checked, which were 0.06 and 0.13 eV deeper than measured."}}, "run_times": {"this_property": ["Our DFT code, r²SCAN single point (56 atoms, 2×2×2 k-mesh): 27 s on 4 vCPUs (AMD EPYC).", "Our DFT code, HSE06 single point (56 atoms, 4 k-points): 2.7 min on 32 vCPUs (Intel Xeon).", "Our DFT code, r²SCAN single point with band energies (56 atoms, 3×3×3 k-mesh, bands at 4 k-points): 14 s on 16 vCPUs (AMD EPYC).", "Our DFT code, r²SCAN DFPT Γ-point phonons, permittivity and Born charges with their ground state (56 atoms, 16 k-points, further k-points of its own for the field's response): 8.1 min on 16 vCPUs (AMD EPYC).", "pydefect, finite-size charge corrections, 11 runs: 1 to 3 s each on 4 vCPUs (AMD EPYC), summing to 21 s.", "Its runs, timed or not, include those on the perfect crystal, and the semilocal search for the defect's structures."]}}